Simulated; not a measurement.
{"formula": "SnO2", "space_group": "P4_2/mnm", "property": "point defect", "of": {"defect": "La on Sn's site"}, "method": {"name": "HSE06 supercell at one k-point, with the atoms relaxed from where r²SCAN left them after a search in PBEsol, and corrected for its size, with r²SCAN's changes of energy in a larger supercell of 144 atoms", "program": "VASP 6.6.1, with our DFT code for the band gap and the permittivities, and pydefect 0.10.1 for the correction", "known_error": "Only two deep acceptors' levels were checked, which were 0.06 and 0.13 eV deeper than measured; it binds localised holes less deeply than our study in r²SCAN, by up to 2 eV in the widest gaps; those tests had no larger supercell and no relaxation in the hybrid. This method failed a later check on impurities of many sorts, though it would have passed without the cases in Ge. It missed 11 of 52 measured levels, and we allowed at most a fifth. With each missed one put at a band edge, it was off by 17% of the gap on average, and a guess of mid-gap by 24%. That leaves out 54 more, which it hadn't settled or hadn't been run for. Of the 33 in hosts other than Ge it missed 2, and was off by 9%, against that guess's 24%."}, "notes": ["Charges from +1 to −1 were calculated, in a supercell of 72 atoms whose images lie 9.5 Å apart. There, at one mean-value k-point, away from Γ, VASP relaxed 13 defect structures with PBEsol, and then, with r²SCAN, the best at each charge that the defect held. A relaxation stops, often at its first step in the second functional, once it is predicted to gain under 4 meV more in the first or 8 meV in the second, and that gain is counted. One that runs out of steps may have up to 50 meV left. The size correction (after Kumagai and Oba) uses a static permittivity of 9.6 to 11.9 by axis.", "Where La has a partly filled d or f shell, its levels are less sure, since its starting structures and spins come from semilocal functionals, and a hybrid too can misplace such a shell.", "This La has no valence electron left to give once the defect's charge is −1, so at +1 the further holes are on the host's atoms. Only the nearest neighbours are listed, so longer bonds may be left out.", "The remaining notes are on the crystal's structure and ground state.", "The gap of an oxide of Zn, Cd, In or tetravalent Sn in r²SCAN is often half the real one."], "caution": "Some of these results are doubtful; see the notes after them.", "values": {"host_band_gap_eV": 2.84, "stable_charges": [1, 0, -1], "further_charges_may_be_stable": true, "transition_levels": [{"charges": "+1/0", "above_valence_band_eV": 0.32, "below_conduction_band_eV": 2.52}, {"charges": "0/-1", "above_valence_band_eV": 0.62, "below_conduction_band_eV": 2.22}], "capture_of_a_carrier": {"charge_before": 0, "captures": "electron", "zero_phonon_line_eV": 2.22, "relaxation_energy_eV": 1.3, "mean_phonon_energy_meV": 56, "huang_rhys_factor": 23.1, "classical_barrier_to_nonradiative_capture_eV": 0.17, "emission_peak_if_radiative_eV": 0.93, "emission_width_at_300_K_eV": 0.71}}, "structure": {"cell": {"a": 4.76, "c": 3.201}, "sites": [["Sn", "2a", 0, 0, 0], ["O", "4f", 0.3059, 0.3059, 0]], "relaxed_in": "r²SCAN", "starting_structure": "a measured one from the Crystallography Open Database"}, "ground_state": {"method": "r²SCAN", "program": "our DFT code", "energy_above_hull_meV_per_atom": 0, "magnetic_order": "none"}, "notes_on_the_results": {"notes": ["VASP then relaxed the perfect cell and three of the defect's structures in HSE06, on the same lattice. The perfect cell's atoms hardly moved. The valence-band top is the perfect cell's highest level, moved by r²SCAN's step from its k-point to the true top, and the gap of 2.8 eV is HSE06's by our DFT code. These values leave out spin–orbit coupling, which hardly changes the ground state's gap.", "With r²SCAN, VASP also relaxed the states that are stable or nearly so in a larger supercell, of 144 atoms whose images lie 13.5 Å apart, and corrected them likewise. That changed their energies by −0.18 eV at +1, −0.08 eV at 0 and −0.04 eV at −1. HSE06 wasn't run in that cell, and its energies at those charges are given the same changes.", "As the Fermi level rises through the gap, the defect's charge goes from +1 to 0, then −1. (+1/0) lies 0.32 eV above the valence-band top and 2.52 eV below the conduction-band bottom. (0/−1) lies 0.62 eV above the valence-band top and 2.22 eV below the conduction-band bottom.", "Counting from the valence-band top, the study from r²SCAN's energies, in the same gap, has (0/−1) at 0.95 eV. That study's energy at a charge of 0 isn't plain r²SCAN's, whose self-interaction tends to spread a carrier. The trapped hole's energy is taken from its orbital, as calculated in the same structure without that carrier.", "At a charge of −1, it has 6 O at 2.27 to 2.37 Å, where Sn had 6 O at 2.06 Å. At a charge of 0, with one unpaired electron and 86% of the atoms' spin on two O, it has 6 O at 2.25 to 2.37 Å, where Sn had 6 O at 2.06 Å, and lies 0.3 Å off the site. At a charge of +1, it has 6 O at 2.19 to 2.51 Å, where Sn had 6 O at 2.06 Å, and lies 0.6 Å off the site, and one O atom has moved 1.1 Å off its site, and two O have formed a bond of 1.47 Å.", "The defect's own relaxation in HSE06 gained 0.05 eV at +1, 0.02 eV at 0 and 0.03 eV at −1. With self-interaction taken out, the study in r²SCAN traps a hole 0.95 eV from the valence-band top, at a charge of 0. Methods can differ by half an eV or more on such a carrier, even on one structure.", "At a charge of 0 the defect can capture an electron from the conduction-band bottom, which frees 2.22 eV. The atoms then move, by 3.2 amu^½ Å in mass-weighted distance, and give 1.30 eV to phonons, so the emission peaks at 0.93 eV. Of that relaxation, 0.24 eV is the correction for the cell's size, mostly for the ions' polarisation beyond it. The motion and its forces are only those within the cell. By the forces that set off that motion, the phonons' mean energy is 56 meV, and so the Huang–Rhys factor is 23. That makes the band 0.64 eV wide at half its height in the cold, and 0.71 eV at 300 K. The two states' parabolas cross 0.17 eV up, which is the classical barrier to capture without light. Any error in HSE06's gap passes into these energies. Stiff modes rule the phonons' mean energy, so the Huang–Rhys factor is a lower bound. In our one test, HSE06 put the emission of C in GaN 0.6 eV too low.", "No starting structure put a second hole into the first one's distortion, so a state with two may lie lower than any here, which would deepen its level or add one.", "In the study in r²SCAN, the last hole at a charge of +1 is bound hardly more deeply, if at all, than one that traps itself in the perfect crystal, which gains 0.19 eV with its self-interaction avoided. So it may belong or pass to the host, and that charge may not be stable. HSE06 often makes so wide a gap too narrow, by a few tenths of an eV or, in the widest, by over 2 eV, so levels may lie further from one edge or both than is given, and one just inside the true gap may be missed.", "The functionals r²SCAN, HSE06 and DD-RSH-CAM agree that this defect can turn negative (an acceptor level), but not on whether it can also turn positive (a donor level): in r²SCAN it is stable at a charge of 0 and −1; in HSE06 and DD-RSH-CAM at +1, 0 and −1. A level counts here however deep it is, and needn't dope the crystal. Further charges may be stable in each. Of the levels that can be compared, (0/−1) differs most: r²SCAN, HSE06 and DD-RSH-CAM put it 33%, 22% and 45% of the way up their gaps, and differ by 23% of the gap. These results aren't independent: each hybrid starts from r²SCAN's structures and spins and tries no other charge, and r²SCAN takes HSE06's band edges.", "Across a series of dopants on Sn's site in this crystal, r²SCAN, HSE06 and DD-RSH-CAM only partly agree on the trend of the levels that all three give as values. Among 12 dopants, 15 pairs of those levels have the same charges and lie at least 5% of the gap apart in some functional, and all three put 10 of these pairs in the same order. That leaves out any level that one of them doesn't settle, on which they may agree less. On whether a dopant can turn positive, negative, both or neither anywhere in the gap, they agree for 8 of the 12 whose stable charges all three give."]}, "run_times": {"this_property": ["Our DFT code, r²SCAN single point (6 atoms, 175 k-points): 2 s on 4 vCPUs (AMD EPYC).", "Our DFT code, HSE06 single point (6 atoms, 175 k-points): 9 s on 16 vCPUs (AMD EPYC).", "Our DFT code, r²SCAN single point with band energies (6 atoms, 250 k-points, bands at 4 k-points): 5 s on 4 vCPUs (AMD EPYC).", "Our DFT code, r²SCAN DFPT Γ-point phonons, permittivity and Born charges with their ground state (6 atoms, 192 k-points, further k-points of its own for the field's response): 4 s on one H100 GPU.", "pydefect, finite-size charge corrections, 29 runs: 2 to 6 s each on 4 vCPUs (AMD EPYC), summing to 82 s.", "Its runs, timed or not, include those on the perfect crystal, and the semilocal search for the defect's structures."]}}